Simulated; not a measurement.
{"formula": "LaRuSi2", "space_group": "P2_1/m", "property": "plasma frequency and Fermi velocity", "method": {"name": "r²SCAN", "program": "The DFT code and BoltzTraP2 26.3.1", "known_error": "In our tests on 28 metals, its plasma frequencies missed the measured ones by 13% in the median and were mostly too high, most of all in the magnets Fe and FeSn, at 1.7 and 2.6 times the measured."}, "notes": ["BoltzTraP2 interpolated the bands from 397 irreducible k-points. The sums over the Fermi surface are at 300 K, without spin–orbit coupling. The plasma frequency is Drude's, unscreened. All electrons are taken to have one mean free path λ, which isn't calculated. Correlations that make electrons heavier are left out."], "values": {"plasma_frequency_eV": 3.41, "rms_fermi_velocity_1e5_m_per_s": 4.37, "resistivity_times_mean_free_path_1e-16_ohm_m2": 21.4, "lowest_plasma_frequency_eV": 2.73, "highest_plasma_frequency_eV": 3.84, "resistivity_times_mean_free_path_along_best_axis_1e-16_ohm_m2": 16.6, "resistivity_times_mean_free_path_along_worst_axis_1e-16_ohm_m2": 30.8}, "structure": {"cell": {"a": 4.54, "b": 4.12, "c": 8.39, "beta": 102.68}, "sites": [["La", "2e", 0.0924, 0.25, 0.2016], ["Ru", "2e", 0.3801, 0.25, 0.6107], ["Si", "2e", 0.4617, 0.25, 0.9077], ["Si", "2e", 0.8295, 0.25, 0.5062]], "relaxed_in": "r²SCAN", "starting_structure": "a calculated one from the Materials Project"}, "ground_state": {"method": "r²SCAN", "program": "dft", "energy_above_hull_meV_per_atom": 0, "magnetic_order": "none"}, "notes_on_the_results": {"notes": ["The plasma frequency is 3.84 eV along b, 3.56 at 14° from the normal to the bc plane and 2.73 at 14° from c, with a root mean square of 3.41.", "The resistivity times λ is 16.6 × 10⁻¹⁶ Ω m² along b, 21.1 at 14° from the normal to the bc plane and 30.8 at 14° from c, with a harmonic mean of 21.4."]}, "run_times": {"this_property": ["r²SCAN single point with band energies, 3 runs (8 atoms, 320 k-points): from 9 s (bands at 144 k-points) to 28 s (bands at 320 k-points) on 16 vCPUs, summing to 55 s.", "BoltzTraP2, band interpolation and Boltzmann transport, 2 runs (8 atoms): 3 s (3 bands, 144 irreducible k-points) and 3 s (5 bands, 397 irreducible k-points) on 4 vCPUs (Intel Xeon).", "Together these used 15 vCPU-minutes."]}}